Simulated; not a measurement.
{"formula": "ScSn2", "space_group": "Cmmm", "property": "optical response and colour of a metal", "method": {"name": "r²SCAN", "program": "dft", "known_error": "In our tests on 21 metals, its reflectance near 633 nm missed the measured one by 4 percentage points in the median, but by 19 to 28 in copper, TiN and AuAl₂, and in an earlier test by 38 in VN."}, "notes": ["The spectrum is that of independent particles, without local fields or spin–orbit coupling. The free electrons' damping isn't calculated, but taken as 0.1 eV. The transitions between bands are smeared by 0.1 eV, and their lifetimes, which would smooth peaks and dips, are left out.", "A reflectance is a flat surface's at normal incidence, and the colour is that of its mirror reflection in daylight. They and ε are means over polarisations. The film is free-standing and has that mean ε, and the sunlight is AM1.5G. The sphere is far smaller than the wavelength, and a value for a range is a mean over photon energy.", "The lowest plasmon is taken as the first energy at which ε₁ rises through zero with an ε₂ under 2, or under 5 if that zero is sharp. The strongest peak of energy loss can lie far higher. Over 8 eV ε₁ often grazes zero, so the plasmon can be many eV wide, and another zero could have counted. Its energy hasn't been tested against measurement."], "structure": {"cell": {"a": 4.279, "b": 15.718, "c": 4.238}, "sites": [["Sc", "4i", 0, 0.3539, 0], ["Sn", "2a", 0, 0, 0], ["Sn", "2c", 0.5, 0, 0.5], ["Sn", "4j", 0, 0.1856, 0.5]], "relaxed_in": "r²SCAN", "starting_structure": "a calculated one from the Alexandria database"}, "values": {"unscreened_plasma_energy_of_free_electrons_eV": 4.52, "least_unscreened_plasma_energy_over_polarisations_eV": 4.06, "polarisation_of_plasmon_and_onset": "along a", "lowest_plasmon_eV": 14.28, "interband_onset_eV": null, "reflectance_percent": {"450 nm": 58, "550 nm": 60, "633 nm": 59, "650 nm": 60}, "permittivity_at_633_nm": {"ε1": -1.9, "ε2": 27}, "interband_ε2": {"0.5 eV": 65, "0.75 eV": 64, "1 eV": 45, "1.25 eV": 29, "1.5 eV": 27, "2 eV": 26, "3 eV": 17, "5 eV": 8.6}, "plasmonic_quality_−ε1/ε2_at_633_nm": 0.07, "colour_CIELAB": {"L*": 82, "a*": 0, "b*": 1, "C*": 1}, "sunlight_absorbed_by_an_opaque_piece_percent": 37, "daylight_through_a_10_nm_film_percent": 17, "width_of_hyperbolic_range_eV": 0.0, "absorption_of_a_small_sphere_in_water_um2_per_um3": {"400 to 700 nm": 12, "700 to 1350 nm": 4.5}, "mean_interband_ε2_from_800_to_2500_nm": 45}, "ground_state": {"method": "r²SCAN", "program": "dft", "energy_above_hull_meV_per_atom": 44, "magnetic_order": "none"}, "notes_on_the_results": {"notes": ["The free electrons' plasma energy is 4.52 eV (4.8 along a, 4.1 along b and 4.7 along c). The plasmon is given for light polarised along a, where the crystal conducts best. That polarisation's ε₁ first rises through zero at 1.45 eV, but with an ε₂ of 26 that is too damped to count as a plasmon. The lowest zero that is sharp, or has little loss, is the plasmon at 14.28 eV.", "For light polarised along a, the ε₂ of the transitions between bands is already over 1 at 0.3 eV, the lowest energy that is looked at, so no onset is given. A clear window, in which it stays under 1 just above the plasmon, is looked for only where the plasmon lies under 5 eV.", "At 633 nm, by axis, ε is −2.7 + 29i along a, −3.3 + 26i along b and 0.18 + 25i along c. Depending on the polarisation, it reflects 61% along a, 60% along b and 57% along c, a contrast of 4 points.", "The absorption of a small sphere of it in water has no strong, clear peak between 0.5 and 5 eV, but rises to 52 μm² per μm³ by 5 eV. The sphere's plasmon needs ε₁ near −3.5 and a small ε₂.", "From 1.45 eV to 1.78 eV, ε₁ is negative for one polarisation and positive for another, and that is the widest of several such stretches. But to count as hyperbolic it has to be larger in size than ε₂ in both, and no such range is 0.05 eV wide. Within that stretch it comes nearest at 1.62 eV, where ε is 3.3 + 30i along a, −3.5 + 31i along b and 2.2 + 26i along c.", "The remaining notes are on the crystal's structure and ground state.", "The crystal lies 44 meV per atom above another structure of this formula, a measured one (COD 2003934) in space group I4_1/amd."]}, "run_times": {"this_property": ["r²SCAN single point with independent-particle optics (6 atoms, 400 k-points, 100-point k-mesh for the optics, 91 bands, k·p interpolation between the k-points): 79 s on 4 vCPUs (Intel Xeon)."]}}